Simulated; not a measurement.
{"formula": "Y2Ni4Ga3Si", "space_group": "P-4m2", "property": "magnetic ground state among collinear orders", "method": {"name": "r²SCAN", "program": "dft", "known_error": "On metals of V to Ni other than oxides and halides in our tests, it told rightly whether a magnet has a net moment or is an antiferromagnet in 82 of 96, made strong magnets' net moments 14% too large on average, and gave moments to 13 of 22 that have no magnetic order. Its competing phases and elements may have used any of our builds. Put on one zero, their energies agreed within 0.13 meV per atom in nine of ten, but about one magnetic run in fifty ended in another state."}, "notes": ["The moments are spins alone, and a site's is that within a sphere whose radius is about 0.4 of its atom's shortest bond.", "A label such as Ni1 counts that element's sites, in the structure's order.", "The polarisation is averaged over about 0.1 eV.", "Moments that are too large can reverse the polarisation's sign, as they do in iron.", "In our tests r²SCAN made most magnetic metals' net moments too large, a few by over half. A weak moment can be several times too large, and even a large one may not be real."], "caution": "Some of these results are doubtful; see the notes after them.", "values": {"magnetic_order": "ferromagnetic", "kind_of_order_is_decided_in_this_method": false, "net_moment_μB_per_formula_unit": 0.6, "magnetisation_T": 0.045, "site_moments_μB": {"Ni1": 0.31, "Ni2": 0.31}, "spin_polarisation_at_fermi_level_percent": 5, "list_of_orders": [{"order": "spins opposed in none of the Ni1–Ni2 pairs at 2.84 Å and all of the Ni1–Ni1 pairs at 9.71 Å", "energy_meV_per_magnetic_atom": -0.9}, {"order": "parallel spins", "energy_meV_per_magnetic_atom": 0}, {"order": "no moments", "energy_meV_per_magnetic_atom": 7.4}]}, "structure": {"cell": {"a": 4.018, "c": 9.71}, "sites": [["Y", "2g", 0, 0.5, 0.2539], ["Ni", "1a", 0, 0, 0], ["Ni", "1b", 0.5, 0.5, 0], ["Ni", "2g", 0, 0.5, 0.6247], ["Ga", "1c", 0.5, 0.5, 0.5], ["Ga", "2g", 0, 0.5, 0.8688], ["Si", "1d", 0, 0, 0.5]], "relaxed_in": "r²SCAN", "starting_structure": "a calculated one from the Alexandria database"}, "ground_state": {"method": "r²SCAN", "program": "dft", "energy_above_hull_meV_per_atom": 48}, "notes_on_the_results": {"notes": ["By their coarse meshes of k-points, the list's energies can be several meV off.", "The magnetic order is undecided, since the lowest states are too close to rank with confidence. One of them has opposed spins and no net moment, and the values are for another. DFT often gives a metal weak moments that the real one lacks, so this one's may not be real.", "This is the lowest state found from ten collinear starts. The list's distances and energies, per magnetic atom, are from rougher runs with fewer k-points, on the structure relaxed from parallel spins. With the full k-points, and relaxed only where that promised a gain, the best other state lies 0.5 meV per magnetic atom higher. The list leaves out further states, from +13.3 up. The atoms that count as magnetic here are half of the Ni."]}}